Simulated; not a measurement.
{"material": "amorphous SiO₂/largely crystalline HfO₂ with an oxide layer of 75% Ga and 25% Eu", "family": "dipole layers between amorphous silica and largely crystalline hafnia", "design": {"dopant": "Eu", "codopant": "Ga", "share": 75}, "added_cations_1e14_per_cm2": {"Eu": 1.81, "Ga": 5.44}, "method": "Learned potentials made this structure. NEP89 quenched the two films, and PET-MAD relaxed them, and then, with every mass set to 25 u, melted the middle of the stack at 5000 K, held it at 3200 K for 4.5 ps, cooled it to 1400 K in 9 ps and then to 100 K, and relaxed it. r²SCAN in VASP at 420 eV (PAW, Γ point, dipole correction) then relaxed it for up to 12 steps, towards 0.12 eV/Å. Atoms tagged 0 stayed where the potentials put them, and those tagged 2 moved as one body. A threshold shift is the vacuum step of a blank, which is the same stack with a layer of HfO₂, less this stack's. The learned potential is poor for open 4f shells, so it melted Y in place of Eu, and only the DFT relaxation tells the two apart. There Eu is trivalent, with its 4f electrons held in the core, so their levels are left out of the gap. Our DFT code has no PAW file of Eu, Gd or Yb with 4f in the core, so VASP calculated these cells. The undoped ones are our DFT code's.", "check_against_measurements": "This method missed its check: for six elements, differences between mean shifts were 0.32 V off, where 0.25 was allowed and predicting no change gives 0.44. That supports a large change's direction, and not its size. The other quantities are unchecked. No measured shift was compared for Eu. No measured shift was compared for Ga.", "limits": "There is no silicon channel, gate metal or fixed charge, and the layer was put at the interface by hand. The potentials have no explicit long-range electrostatics. PET-MAD's energies favour large dipoles more than r²SCAN's do, so it probably exaggerates differences between layers. The slab's free faces can set its gap. The melt's height is fixed by an assumed volume for each oxide, which the added thickness mostly repeats.", "note": "This is one small glass. Its step scatters from glass to glass by 0.6 to 1.2 V, depending on the layer, so only the mean of many is a prediction. A state's shares are of its weight inside VASP's PAW spheres, and another division would give other shares.", "zero_of_the_shifts": "The blank only adds HfO₂ to HfO₂, which should shift nothing, yet its vacuum step lies 0.26 ± 0.05 V from that of the stack with no layer, for an unknown cause. So the zero of these shifts is unsure by about that much, and those from the blank were mostly more negative than the measured ones. This layer's mean shift is negative from the blank and positive from the stack with no layer, so the calculation doesn't show which way it moves a threshold.", "threshold_shift_of_all_cells_V": {"mean": -0.096, "standard_error": 0.076, "cells": 128, "mean_from_the_stack_with_no_layer": 0.169}, "r2SCAN": {"vacuum_step_hafnia_less_silica_eV": -1.885, "slab_gap_eV": 4.135, "highest_filled_state_shares": {"O": 0.93, "Si": 0.0, "Hf": 0.05, "Ga": 0.01, "Eu": 0.01}, "lowest_empty_state_shares": {"O": 0.14, "Si": 0.0, "Hf": 0.84, "Ga": 0.01, "Eu": 0.01}, "threshold_shift_V": 0.315, "largest_force_left_eV_per_angstrom": 0.113, "dopants": {"Eu": {"effective_coordination_number": 5.17, "oxygen_bond_angstrom": 2.269, "share_of_its_oxygens_on_Si": 0.36, "share_of_its_oxygens_on_Hf": 0.64}, "Ga": {"effective_coordination_number": 4.06, "oxygen_bond_angstrom": 1.867, "share_of_its_oxygens_on_Si": 0.43, "share_of_its_oxygens_on_Hf": 0.61}}, "Si_O_Si_bridges": 37, "oxygens_on_one_Si": 22, "O_O_bonds": 0}, "structure_from_the_learned_potentials": {"cell_angstrom": [10.5, 10.5, 29.0], "elements": "O Si Si O O Si Si O O Si O O O O O O Si Si O O O O O Si O O O O O Si O O Si Si Si O O O O O Si O Si O O Si O Si O O O O O O Si Si Si O Si O Si O O O O O Si Si Si O O O O O O O Hf O O Hf Hf O Hf O Hf O O Hf O O O Hf O O Hf O Hf O O Hf O O O O Hf O O O Hf Hf O O O Hf O Hf O Hf O O O Hf O Hf O Hf O O O Hf O O Hf O O Hf O Hf O O O Hf O O O O Ga Eu O Ga O Eu Ga O O O O O O Ga O Ga Ga O", "tags": "01110110100100100000110011110000010110001101001101000110001101001101100012212112121121211212222111121122221221122221211121122112121112212211212211111111111111111111", "positions_angstrom": [[3.617, 1.126, 7.519], [3.131, 7.905, 11.77], [8.083, 0.87, 12.102], [8.217, 0.949, 10.471], [2.63, 7.328, 5.692], [6.799, 4.624, 11.033], [1.474, 1.65, 10.964], [6.095, 4.151, 5.929], [1.957, 2.682, 16.941], [1.507, 3.139, 6.315], [9.418, 0.23, 6.146], [2.218, 8.091, 10.366], [2.141, 4.634, 6.076], [0.182, 6.115, 6.138], [6.164, 3.261, 10.344], [10.441, 2.784, 5.983], [6.279, 2.517, 6.119], [1.749, 6.162, 6.468], [7.219, 9.412, 6.998], [8.988, 1.961, 8.069], [2.921, 8.983, 12.955], [9.36, 1.619, 12.783], [2.459, 2.173, 5.418], [8.832, 9.543, 7.099], [6.665, 4.238, 12.592], [3.446, 1.366, 18.789], [0.301, 5.694, 10.863], [4.676, 8.072, 11.298], [9.32, 8.074, 6.702], [2.61, 7.685, 8.788], [4.846, 8.746, 6.459], [6.202, 2.205, 7.718], [6.778, 5.261, 6.92], [4.655, 9.045, 16.58], [9.443, 6.507, 7.074], [0.178, 1.618, 9.968], [7.397, 2.979, 14.785], [1.699, 2.822, 7.91], [9.465, 6.393, 8.706], [7.808, 2.2, 5.668], [7.65, 6.353, 18.663], [6.005, 5.997, 10.633], [3.26, 8.761, 6.235], [8.342, 4.862, 10.626], [5.09, 1.649, 5.403], [9.194, 1.832, 6.444], [2.776, 1.605, 9.979], [2.502, 2.692, 18.464], [9.324, 9.931, 8.597], [8.79, 7.416, 11.055], [3.969, 6.852, 9.101], [2.619, 8.9, 7.713], [6.53, 4.688, 8.419], [9.927, 6.41, 15.52], [6.308, 2.918, 13.495], [3.077, 2.262, 8.546], [6.088, 8.315, 7.365], [6.265, 6.781, 6.875], [9.372, 6.097, 10.301], [6.74, 1.598, 12.63], [3.602, 1.123, 5.888], [4.755, 2.723, 13.874], [8.343, 5.433, 6.575], [1.749, 6.509, 8.076], [2.448, 4.496, 14.493], [8.039, 9.819, 12.547], [5.746, 3.326, 8.796], [9.335, 0.961, 9.306], [5.254, 7.282, 10.012], [5.972, 8.356, 8.998], [3.092, 10.142, 5.385], [4.138, 3.494, 8.646], [4.106, 9.619, 19.836], [0.181, 7.901, 21.591], [0.23, 9.653, 23.546], [6.704, 9.975, 19.92], [1.596, 9.651, 22.071], [4.622, 8.08, 15.309], [1.292, 6.26, 19.944], [6.844, 2.644, 22.09], [0.038, 8.012, 19.471], [5.433, 0.899, 21.601], [0.338, 8.034, 16.069], [10.329, 4.135, 14.083], [9.436, 4.395, 23.182], [4.311, 6.248, 19.605], [8.288, 9.648, 23.611], [5.314, 4.324, 19.431], [0.89, 0.543, 17.986], [7.956, 4.394, 21.803], [5.47, 5.391, 14.667], [6.844, 6.145, 22.089], [3.031, 9.649, 23.606], [8.29, 6.148, 23.611], [1.595, 2.65, 22.069], [8.472, 0.853, 18.078], [7.83, 9.498, 18.198], [9.282, 2.855, 19.433], [6.202, 2.56, 19.958], [6.848, 9.646, 22.085], [1.339, 9.593, 20.026], [1.352, 5.054, 17.797], [5.474, 2.644, 23.562], [5.429, 4.394, 21.603], [1.594, 6.151, 22.071], [2.71, 7.901, 21.787], [9.221, 6.304, 19.203], [7.959, 7.896, 21.798], [9.434, 7.897, 23.181], [2.851, 6.304, 18.148], [6.894, 5.535, 19.85], [5.43, 7.89, 21.603], [8.289, 2.644, 23.615], [9.437, 0.898, 23.18], [5.475, 6.143, 23.562], [2.603, 9.859, 18.411], [0.179, 4.4, 21.59], [5.288, 0.785, 19.608], [0.782, 9.926, 15.555], [9.406, 8.397, 17.515], [0.232, 2.65, 23.547], [3.762, 6.315, 14.731], [1.266, 0.32, 11.817], [4.178, 4.398, 23.184], [5.474, 9.647, 23.552], [1.445, 10.054, 13.572], [1.948, 6.719, 15.83], [2.713, 0.899, 21.785], [4.072, 8.145, 17.9], [4.178, 7.897, 23.184], [9.699, 4.265, 17.298], [7.387, 5.921, 17.153], [10.096, 0.991, 19.475], [2.709, 4.403, 21.787], [0.23, 6.148, 23.548], [0.59, 4.891, 15.86], [0.184, 0.904, 21.589], [4.179, 0.897, 23.182], [4.14, 5.674, 16.787], [1.33, 2.729, 19.671], [7.961, 0.897, 21.795], [10.465, 4.519, 19.219], [3.032, 2.65, 23.598], [3.032, 6.151, 23.603], [1.867, 2.882, 12.024], [3.437, 3.965, 18.839], [5.065, 7.962, 19.658], [1.22, 4.916, 12.514], [1.462, 8.069, 17.948], [9.219, 2.686, 14.219], [1.978, 1.375, 14.48], [8.161, 2.814, 17.198], [9.199, 8.502, 12.366], [6.074, 3.714, 17.61], [9.782, 1.957, 15.816], [6.059, 9.736, 17.111], [3.48, 10.167, 16.605], [0.065, 8.504, 13.533], [6.856, 7.768, 18.902], [0.964, 1.251, 16.165], [9.271, 9.599, 19.779], [2.962, 2.789, 13.896], [5.903, 5.118, 16.382], [2.931, 6.493, 12.637]]}, "structure_after_r2SCAN": {"cell_angstrom": [10.5, 10.5, 29.0], "elements": "O Si Si O O Si Si O O Si O O O O O O Si Si O O O O O Si O O O O O Si O O Si Si Si O O O O O Si O Si O O Si O Si O O O O O O Si Si Si O Si O Si O O O O O Si Si Si O O O O O O O Hf O O Hf Hf O Hf O Hf O O Hf O O O Hf O O Hf O Hf O O Hf O O O O Hf O O O Hf Hf O O O Hf O Hf O Hf O O O Hf O Hf O Hf O O O Hf O O Hf O O Hf O Hf O O O Hf O O O O Ga Eu O Ga O Eu Ga O O O O O O Ga O Ga Ga O", "tags": "01110110100100100000110011110000010110001101001101000110001101001101100012212112121121211212222111121122221221122221211121122112121112212211212211111111111111111111", "positions_angstrom": [[3.617, 1.126, 7.519], [3.055, 7.885, 11.734], [7.94, 0.822, 12.037], [8.14, 0.898, 10.42], [2.63, 7.328, 5.692], [6.764, 4.64, 11.024], [1.449, 1.542, 10.912], [6.095, 4.151, 5.929], [1.685, 2.684, 16.773], [1.507, 3.139, 6.315], [9.418, 0.23, 6.146], [2.181, 8.115, 10.335], [2.141, 4.634, 6.076], [0.182, 6.115, 6.138], [6.162, 3.264, 10.338], [10.441, 2.784, 5.983], [6.279, 2.517, 6.119], [1.749, 6.162, 6.468], [7.219, 9.412, 6.998], [8.988, 1.961, 8.069], [2.752, 8.861, 12.998], [9.237, 1.532, 12.72], [2.459, 2.173, 5.418], [8.832, 9.543, 7.099], [6.597, 4.231, 12.572], [3.142, 1.333, 18.603], [0.189, 5.988, 10.93], [4.611, 8.095, 11.3], [9.32, 8.074, 6.702], [2.61, 7.685, 8.788], [4.846, 8.746, 6.459], [6.202, 2.205, 7.718], [6.778, 5.261, 6.92], [4.332, 9.117, 16.443], [9.443, 6.507, 7.074], [0.134, 1.588, 9.965], [7.191, 2.936, 14.7], [1.699, 2.822, 7.91], [9.465, 6.393, 8.706], [7.808, 2.2, 5.668], [7.337, 6.269, 18.431], [5.958, 6.004, 10.64], [3.26, 8.761, 6.235], [8.318, 4.884, 10.637], [5.09, 1.649, 5.403], [9.194, 1.832, 6.444], [2.761, 1.548, 9.949], [2.211, 2.668, 18.3], [9.324, 9.931, 8.597], [8.535, 7.473, 10.965], [3.969, 6.852, 9.101], [2.619, 8.9, 7.713], [6.53, 4.688, 8.419], [9.652, 6.342, 15.354], [6.146, 2.889, 13.395], [3.077, 2.262, 8.546], [6.088, 8.315, 7.365], [6.265, 6.781, 6.875], [9.261, 6.184, 10.287], [6.6, 1.58, 12.53], [3.602, 1.123, 5.888], [4.593, 2.69, 13.754], [8.343, 5.433, 6.575], [1.749, 6.509, 8.076], [2.278, 4.482, 14.412], [7.849, 9.791, 12.538], [5.746, 3.326, 8.796], [9.296, 0.944, 9.295], [5.237, 7.308, 10.023], [5.972, 8.356, 8.998], [3.092, 10.142, 5.385], [4.138, 3.494, 8.646], [3.756, 9.624, 19.633], [-0.193, 7.857, 21.347], [-0.144, 9.608, 23.302], [6.33, 9.81, 19.739], [1.222, 9.607, 21.827], [4.462, 8.12, 15.204], [0.947, 6.244, 19.724], [6.47, 2.6, 21.846], [-0.296, 7.971, 19.229], [5.059, 0.855, 21.357], [0.02, 8.007, 15.822], [10.17, 4.053, 13.949], [9.062, 4.351, 22.938], [4.01, 6.241, 19.384], [7.914, 9.604, 23.367], [4.973, 4.292, 19.225], [0.561, 0.555, 17.853], [7.582, 4.35, 21.559], [5.183, 5.408, 14.481], [6.47, 6.101, 21.845], [2.657, 9.605, 23.361], [7.916, 6.104, 23.367], [1.221, 2.606, 21.824], [8.07, 0.836, 17.962], [7.53, 9.456, 18.022], [8.98, 2.854, 19.239], [5.864, 2.506, 19.732], [6.474, 9.602, 21.841], [0.984, 9.523, 19.804], [1.101, 5.062, 17.603], [5.1, 2.6, 23.318], [5.055, 4.35, 21.359], [1.22, 6.107, 21.827], [2.336, 7.857, 21.543], [8.899, 6.263, 18.977], [7.585, 7.852, 21.554], [9.06, 7.853, 22.937], [2.55, 6.332, 17.969], [6.545, 5.533, 19.647], [5.056, 7.846, 21.358], [7.915, 2.6, 23.371], [9.062, 0.854, 22.936], [5.101, 6.098, 23.318], [2.251, 9.843, 18.233], [-0.195, 4.355, 21.346], [5.005, 0.718, 19.306], [0.502, 9.924, 15.441], [9.075, 8.387, 17.269], [-0.142, 2.606, 23.303], [3.523, 6.392, 14.594], [1.237, 0.189, 11.731], [3.803, 4.354, 22.939], [5.1, 9.602, 23.308], [1.291, 10.011, 13.524], [1.674, 6.757, 15.601], [2.339, 0.854, 21.541], [3.726, 8.167, 17.713], [3.804, 7.853, 22.939], [9.498, 4.221, 17.108], [7.13, 5.615, 16.99], [9.723, 0.975, 19.276], [2.335, 4.359, 21.543], [-0.144, 6.104, 23.304], [0.372, 4.875, 15.696], [-0.19, 0.86, 21.345], [3.805, 0.853, 22.938], [3.833, 5.694, 16.616], [1.014, 2.707, 19.478], [7.587, 0.853, 21.551], [10.194, 4.498, 18.995], [2.658, 2.605, 23.354], [2.658, 6.107, 23.358], [1.812, 2.768, 11.972], [3.107, 3.95, 18.709], [4.769, 7.974, 19.427], [1.119, 4.826, 12.372], [1.129, 8.046, 17.734], [9.022, 2.637, 14.123], [1.784, 1.332, 14.368], [7.812, 2.852, 17.054], [8.995, 8.46, 12.34], [5.606, 3.596, 17.405], [9.51, 1.897, 15.726], [5.619, 9.931, 17.141], [3.086, 10.158, 16.402], [-0.139, 8.464, 13.524], [6.518, 7.689, 18.493], [0.704, 1.234, 16.03], [8.919, 9.54, 19.554], [2.798, 2.756, 13.838], [5.542, 5.009, 16.19], [2.855, 6.429, 12.512]]}, "run_times": ["melt and quench of 2 cells with the learned potential PET-MAD, 64 runs (164 atoms): 3,142 to 5,667 s each on 4 vCPUs (AMD EPYC).", "r²SCAN relaxation in VASP, 128 runs (164 atoms): 1,102 to 7,473 s each on 16 vCPUs (AMD EPYC, Intel Xeon).", "HSE06 single point in VASP, 4 runs (164 atoms): 1,458 to 1,995 s each on 16 vCPUs (AMD EPYC, Intel Xeon)."]}